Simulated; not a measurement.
{"formula": "Ca2Ni3ZnSi4", "space_group": "P-4m2", "property": "Bader charges", "method": {"name": "r²SCAN, with Bader's analysis of the density", "program": "our DFT code", "known_error": "In our tests on over 100 crystals, our DFT code's and VASP's mean charges of an element differed by 0.01 e in the median, and by about 0.3 e at most, in perchlorates, where our DFT code's match a calculation with all the electrons."}, "notes": ["Sites are numbered by element in the order of the structure's list, and are given only where an element's atoms differ by 0.05 e or more.", "A Bader charge is not an oxidation state: in a salt it's usually smaller, and in an alloy it also counts how the atoms share the space.", "Our own script averages the atoms' charges, and gives any maximum of the density on a bond between two like atoms of a non-metal or metalloid to those atoms.", "Electrons between the atoms, as in an electride, count as an atom's unless the density has a maximum there."], "values": {"mean_charges_e": {"Ca": 1.37, "Ni": -0.75, "Zn": -0.01, "Si": -0.12}, "charges_of_unlike_sites_e": {"Ni1": -0.42, "Ni2": -0.91, "Si1": 0.18, "Si2": 0.16, "Si3": -0.41}, "mean_basin_volumes_Å3": {"Ca": 12.5, "Ni": 15.7, "Zn": 14.4, "Si": 17.0}}, "structure": {"cell": {"a": 3.981, "c": 9.739}, "sites": [["Ca", "2g", 0, 0.5, 0.254], ["Ni", "1a", 0, 0, 0], ["Ni", "2g", 0, 0.5, 0.6208], ["Zn", "1b", 0.5, 0.5, 0], ["Si", "1c", 0.5, 0.5, 0.5], ["Si", "1d", 0, 0, 0.5], ["Si", "2g", 0, 0.5, 0.8586]], "relaxed_in": "r²SCAN", "starting_structure": "a calculated one from the Alexandria database"}, "ground_state": {"method": "r²SCAN", "program": "our DFT code", "energy_above_hull_meV_per_atom": 26, "magnetic_order": "none"}, "run_times": {"this_property": ["Our DFT code, r²SCAN single point with Bader charges (10 atoms, 588 k-points): 41 s on 4 vCPUs (AMD EPYC)."]}}